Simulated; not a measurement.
{"formula": "HfZnGaAl", "space_group": "Pmmm", "property": "orbital make-up of the electronic states", "method": {"name": "r²SCAN, with Löwdin's projections of the states", "program": "our DFT code", "known_error": "In our tests on 61 crystals, our DFT code and VASP agreed within 0.05 eV on a centre and 1 point on a share nine times in ten, but another choice of orbitals often changes a share by 10 to 60% of itself, and typically moves a centre by 0.1 eV, or by 0.3 for an early metal's d and 0.7 for a metal's p."}, "notes": ["Our DFT code projects the states on free atoms' orbitals, made orthogonal by Löwdin's method, and our own script averages over energy, so counts and shares are approximate.", "A shell's centre is the mean energy of the middle 80% of its filled states, over all its element's atoms, and its marks are the means around their 10% and 90% points. Its count includes its share of the bonds, so a formally empty shell has one too.", "In our tests against measurement (in arXiv:1505.05245 and arXiv:2007.11150), r²SCAN put the d states of Zn and Cd 1.6 to 3.2 eV too high.", "Energies are from the Fermi level, and states are counted down to −17 eV. A shell may have gaps between its marks, so its centre is a mean and needn't be a level. Weight in a distant band can pull a mark far out, and the centre too.", "Densities of states are of both spins, and are converged to about 5%, except beside narrow peaks and in dips. Those at the Fermi level are averaged over about 0.1 eV, so beside a steep edge they take in its tail.", "The rest of the states lies in shells that aren't named, such as most elements' outer s, or in no orbital, as between the atoms. Most metals' empty p shells aren't projected on, so their neighbours' counts and shares take in part of that weight.", "These states are calculated without spin–orbit coupling, which would split Hf 5d."], "structure": {"cell": {"a": 3.989, "b": 4.009, "c": 4.05}, "sites": [["Hf", "1a", 0, 0, 0], ["Zn", "1g", 0, 0.5, 0.5], ["Ga", "1f", 0.5, 0.5, 0], ["Al", "1d", 0.5, 0, 0.5]], "relaxed_in": "r²SCAN", "starting_structure": "a calculated one from the Alexandria database"}, "values": {"filled_shells": {"Hf 5d": {"electrons_per_atom": 3.7, "centre_eV": -2.71, "lower_mark_eV": -6.7, "upper_mark_eV": -0.6}, "Zn 3d": {"electrons_per_atom": 9.9, "centre_eV": -7.89, "lower_mark_eV": -8.1, "upper_mark_eV": -7.5}, "Ga 4s": {"electrons_per_atom": 1.1, "centre_eV": -7.34, "lower_mark_eV": -10.1, "upper_mark_eV": -3.6}, "Ga 4p": {"electrons_per_atom": 2.5, "centre_eV": -3.94, "lower_mark_eV": -8.1, "upper_mark_eV": -1.4}, "Al 3p": {"electrons_per_atom": 2.3, "centre_eV": -4.11, "lower_mark_eV": -8.8, "upper_mark_eV": -1.3}}, "states_at_the_fermi_level_per_eV_per_atom": 0.22, "mean_states_per_eV_per_atom_in_ranges_from_the_fermi_level": {"−1.5 to 0 eV": 0.27, "−0.3 to 0 eV": 0.24, "0 to 0.3 eV": 0.22, "0 to 1.5 eV": 0.36}, "shares_at_the_fermi_level_percent": {"Hf 5d": 53, "Ga 4p": 15, "Al 3p": 14, "Ga 4s": 2, "Zn 3d": 1, "the rest": 14}, "states_at_the_fermi_level_per_eV_per_atom_of_its_element": {"Hf 5d": 0.48, "Zn 3d": 0.011, "Ga 4s": 0.015, "Ga 4p": 0.14, "Al 3p": 0.13}}, "ground_state": {"method": "r²SCAN", "program": "our DFT code", "energy_above_hull_meV_per_atom": 2, "magnetic_order": "none"}, "notes_on_the_results": {"notes": ["Within 1.5 eV of the Fermi level the density of states, per eV and atom and averaged over about 0.1 eV, is highest (0.52) at +1.25 eV. Within 1.5 eV of the Fermi level it is lowest (0.20) at +0.30 eV."]}, "run_times": {"this_property": ["Our DFT code, r²SCAN single point with density of states (4 atoms, 9×9×9 k-mesh, 4,352-point k-mesh for the density of states): 34 s on 4 vCPUs (AMD EPYC)."]}}